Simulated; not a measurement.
{"property": "capture of carriers at a defect's level", "host": "monoclinic ZrO₂", "formula": "ZrO2", "space_group": "P2_1/c", "defect": "Se on a site of O", "symbol": "Se_O", "level": "(+2/+1)", "lies_on": "site 2 of O's 2 kinds (3 Zr at a mean 2.09 Å in the crystal)", "series": ["Capture at the levels of Se_O in monoclinic ZrO₂", "Capture at the (+2/+1) level of Se_O in monoclinic ZrO₂, alone and with a neighbouring defect", "Capture at the (+2/+1) level of defects on a site of O in monoclinic ZrO₂", "Capture at the (+2/+1) level of Se on an anion's site, in several hosts"], "method": "Every value is calculated by DFT, and not measured, in our plane-wave PAW DFT code. Each is under its method's name: the screened hybrid HSE06; DD-r²SCAN, which is r²SCAN with a share of 1/ε∞ = 0.206 of unscreened exact exchange; the middle-range hybrid HISS; or plain r²SCAN, whose gap is too narrow. The cell has 144 sites, on r²SCAN's lattice, with one mean-value k-point and smooth cutoffs centred on 510 eV (HSE06 and HISS) and 540 eV (DD-r²SCAN and r²SCAN). Each charge's start came from a search of many sites, shapes and spins in r²SCAN and HSE06. HSE06 relaxed those starts. To find two states that a downhill path joins, one charge's structure is then given the other charge and relaxed. Each method relaxed both states at those spins, and followed each along the line through the minima, with closed shells kept unpolarised. Lower electronic states were searched for at both minima's structures, and not at the other points. The points take a looser SCF tolerance than the default, which moved a test's energy by under 0.2 meV. Where the carrier leaves its orbital on the defect, the difference of the two curves is extended as a straight line. Levels have Kumagai and Oba's correction (Phys. Rev. B 89, 195205), and count from that method's own band edges. The ions beyond the cell are added, as a second vibration that a point charge displaces, to the relaxation energies, Huang–Rhys factors, light, barriers and cross-sections. Cross-sections follow Alkauskas, Yan and Van de Walle (Phys. Rev. B 90, 075202), on each method's anharmonic curves. All take HSE06's electron–phonon coupling with the bands within 26 meV of the edge, uncorrected for the cell's charge, and a point charge's Sommerfeld factor at HSE06's harmonic mean mass. That analysis is by our own code. There is no spin–orbit coupling, dispersion term, vibrational entropy or narrowing of the gap by vibrations.", "lab_check": {"result": "This kind missed most of the marks that were set before it was compared with measurements. Only its levels passed. The figures are HSE06's, mostly for Si, Ge and GaN, and no gate oxide or silicon nitride was checked.", "levels": "Passed in HSE06 and DD-r²SCAN, and missed in the other two. 55 of 57 were found, and missed by 0.13 eV on average (10% of the gap), and by up to 0.67. DD-r²SCAN's missed by 0.13, HISS's by 0.18 and r²SCAN's by 0.28. Differences within a host missed by 0.14 eV, which is 90% of their mean size, though those over 0.2 eV had the right sign in 93% of pairs. The only three in oxides (Ga₂O₃ and ZnO) were all about 0.4 eV too shallow (34 to 71% of their depth). HSE06's gaps of GaN and AlN are 8% too narrow, and the other hybrids' 5 to 16% too wide. Oxides' gaps may be further off.", "relaxation_energies": "Missed. 20 were too large by 0.17 eV on average (53% of the measured mean), as an offset and not a factor, and the other hybrids' were larger still. In GaN about 0.07 eV of that comes from how the measured ones are defined. Changes within a host were good to 28%, and those over 0.1 eV had the right sign in 96% of pairs. Ten phonon energies were 37% too low, largely as they leave out the ions beyond the cell.", "light": "Missed. All 16 energies were too low, by 0.45 eV on average (17%; DD-r²SCAN's missed by 12% and HISS's by 11%) and by up to 1.3 in ZnO, though changes over 0.2 eV within a host all had the right sign. Ten widths in GaN were within 11% on average, but their order was unreliable.", "cross_sections": "Missed badly. 30 of 44 got a value. The 16 that release under three times their relaxation energy were off by a median factor of 10, and by up to 10⁵. The other 14 were off by a median factor of about 6,000, and by up to 10¹⁰ or more, nearly all too low, as were all 7 at attractive centres.", "barriers": "Missed. The cross-sections' own had a value for only 11, which missed by 0.02 eV on average, or as much as their size. Of the 16 classical barriers on the curves, 8 were under 0.1 eV, and the rest were 0.12 to 2.3 eV. So a high barrier or a small cross-section here doesn't show that the real capture is slow."}, "known_error": "A random sample, of 69 levels of 25 defects, was repeated in HSE06 in a cell about twice as large, at one k-point. In gaps over 2 eV the levels moved by 0.3% of the gap on average, the relaxation energies by 1.5% of their mean and the barriers by 5% of theirs. In narrower gaps those were 1.3%, 7% and 27%, the last mostly in a few cases. Cross-sections typically moved under twofold, but at worst by over 10⁵ (in Ge). By the later, fuller set of those repeats, about one in nine distances between the minima, and one in seven Huang–Rhys factors, moved by 10% or more. Searching 26 crossings in all coordinates changed their barriers by about 20% of their mean, and lowered 5 by over 0.1 eV. In a small cell, VASP's HSE06 repeated 172 sums of the two relaxation energies to 0.3% of their mean in the wider gaps, and to 0.5% in the narrower. In one more it ended in another electronic state, and was 55% higher. A barrier that rests on an extended curve is rough. Searching 47 defects again, with three times the random moves, found a state that was over 0.1 eV lower at 5 of their 154 stable charges (3%), all in oxides.", "definitions": "Q is the mass-weighted distance along the straight line from the higher charge's minimum (x = 0) to the lower's (x = 1). A charge's relaxation energy is its energy at the other's structure above its own minimum. Its phonon energy is from the cell's curvature along Q about that minimum, and its Huang–Rhys factor counts the phonons in its relaxation. A barrier on the curves is the least classical energy at which the two states meet, with the carrier at its band's edge. Tunnelling or a crossing off the line can make a real activation energy far lower, and a repulsive centre's field adds to it. Marcus's is (released − λ)²/4λ, for the mean relaxation energy λ, where the two are within twofold. A capture is inverted if it releases more than the final charge's relaxation energy. Light's energies are vertical ones, between the level and that band's edge. They're given where they lie in the gap and both charges keep the carrier on the defect, and don't show that it glows. A width is at half height, for a Gaussian. It takes one vibration along the line for all those in the cell, and so is narrower than they would give wherever soft and stiff ones both take part. A cross-section is for direct capture by many phonons alone, into one final structure, and is the coefficient over √(3kT/m), with the density-of-states mass. It leaves out capture through excited or hydrogen-like states, other vibrations, Auger capture and light, so a real one can be far larger. The carrier is taken to be in its band, though many oxides trap holes by themselves. A host's atom between the sites, with an empty site beside it, has sometimes just swung aside by about 1 Å, with its bonds whole. A small v is a vacancy.", "notes_with_values_in_HSE06_unless_they_name_another_method": ["In this host HSE06 traps a hole with no defect, about 0.18 eV from its band's edge. So a defect binds one only by as much as its level is deeper than that.", "Some of these results are doubtful; see the notes after them."], "band_gap_eV": {"HSE06": 5.29, "DD-r²SCAN": 6.01, "HISS": 6.14, "r²SCAN": 4.15}, "level_above_valence_band_eV": {"HSE06": 2.74, "DD-r²SCAN": 2.97, "HISS": 3.29, "r²SCAN": 1.82}, "distance_between_the_minima_u½Å": {"HSE06": 4.78, "DD-r²SCAN": 4.64, "HISS": 4.52, "r²SCAN": 5.06}, "longest_move_of_an_atom_Å": {"HSE06": 0.41, "DD-r²SCAN": 0.39, "HISS": 0.38, "r²SCAN": 0.42}, "part_of_each_relaxation_energy_from_ions_beyond_the_cell_eV": 0.27, "states": [{"charge": 2, "net_spin_μB": 0, "structure_in_HSE06": "One Se lies between the sites, with 2 O at 1.87 to 2.37 Å and 3 Zr at 2.57 to 2.64 Å. A 3-fold site of O is empty, 1.43 Å from the Se.", "relaxation_energy_eV": {"HSE06": 1.97, "DD-r²SCAN": 2.04, "HISS": 2.22, "r²SCAN": 1.7}, "phonon_energy_meV": {"HSE06": 33, "DD-r²SCAN": 37, "HISS": 39, "r²SCAN": 31}, "Huang_Rhys_factor": {"HSE06": 54.0, "DD-r²SCAN": 51.0, "HISS": 53.0, "r²SCAN": 49.0}}, {"charge": 1, "net_spin_μB": 1, "structure_in_HSE06": "One Se lies between the sites, with 8 O at 2.42 to 3.02 Å and 4 Zr at 2.52 to 2.95 Å. A 3-fold site of O is empty, 1.07 Å from the Se. Only an atom's twelve nearest neighbours are counted, and others may be as near as the last.", "relaxation_energy_eV": {"HSE06": 1.93, "DD-r²SCAN": 2.02, "HISS": 2.07, "r²SCAN": 1.9}, "phonon_energy_meV": {"HSE06": 23, "DD-r²SCAN": 23, "HISS": 24, "r²SCAN": 21}, "Huang_Rhys_factor": {"HSE06": 77.0, "DD-r²SCAN": 79.0, "HISS": 78.0, "r²SCAN": 81.0}}], "electron_capture": {"reaction": "Se_O(+2) + e⁻ → Se_O(+1)", "centre": "attractive", "energy_released_eV": {"HSE06": 2.55, "DD-r²SCAN": 3.04, "HISS": 2.85, "r²SCAN": 2.34}, "barrier_rests_on_an_extended_curve_in": "HSE06, DD-r²SCAN, HISS and r²SCAN", "barrier_on_the_curves_eV": {"DD-r²SCAN": "0.2 to 0.4, by where the extension begins", "r²SCAN": 0.05}, "Marcus's_barrier_eV": {"HSE06": 0.05, "DD-r²SCAN": 0.13, "HISS": 0.06, "r²SCAN": 0.04}, "emitted_light_eV": {"HSE06": 0.62, "DD-r²SCAN": 1.02, "HISS": 0.77, "r²SCAN": 0.44}, "its_width_at_0_K_eV": {"DD-r²SCAN": 0.55, "HISS": 0.56}, "absorbed_light_that_frees_the_carrier_eV": {"HSE06": 4.52, "DD-r²SCAN": 5.08, "HISS": 5.07, "r²SCAN": 4.04}, "doubts_on_the_cross_section": "With the coupling at Se_O(+2) instead, HSE06 gives 4.6e-17 cm². An attractive centre often captures much faster through its hydrogen-like states.", "direct_multiphonon_cross_section_at_300_K_cm²": {"HSE06": 1.2e-15, "HISS": 3.8e-16, "r²SCAN": 4.6e-15}, "its_range_among_the_hybrids_in_decades": 0.5, "in_HSE06": {"coupling_eV_per_u½Å": 0.003, "coupling_taken_at": "Se_O(+1)", "Sommerfeld_factor_at_300_K": 19.0, "coefficient_at_300_K_cm³_per_s": 8.2e-09, "cross_section_cm²": {"150 K": 1.5e-15, "450 K": 1.3e-15}, "its_activation_energy_near_300_K_eV": 0.0}}, "hole_capture": {"reaction": "Se_O(+1) + h⁺ → Se_O(+2)", "centre": "repulsive", "energy_released_eV": {"HSE06": 2.74, "DD-r²SCAN": 2.97, "HISS": 3.29, "r²SCAN": 1.82}, "barrier_on_the_curves_eV": {"r²SCAN": 0.0}, "Marcus's_barrier_eV": {"HSE06": 0.08, "DD-r²SCAN": 0.11, "HISS": 0.15, "r²SCAN": 0.0}, "emitted_light_eV": {"HSE06": 0.77, "DD-r²SCAN": 0.93, "HISS": 1.06, "r²SCAN": 0.12}, "its_width_at_0_K_eV": {"HSE06": 0.51, "DD-r²SCAN": 0.52, "HISS": 0.56}, "absorbed_light_that_frees_the_carrier_eV": {"HSE06": 4.67, "DD-r²SCAN": 4.99, "HISS": 5.36, "r²SCAN": 3.72}, "doubts_on_the_cross_section": "With the coupling at Se_O(+1) instead, HSE06 gives 2.3e-20 cm².", "direct_multiphonon_cross_section_at_300_K_cm²": {"HSE06": 1.3e-18, "DD-r²SCAN": 2.7e-19, "HISS": 1.3e-19, "r²SCAN": 4.1e-17}, "its_range_among_the_hybrids_in_decades": 1.0, "in_HSE06": {"coupling_eV_per_u½Å": 0.011, "coupling_taken_at": "Se_O(+2)", "Sommerfeld_factor_at_300_K": 0.0033, "coefficient_at_300_K_cm³_per_s": 8.1e-12, "cross_section_cm²": {"150 K": 8e-20, "450 K": 5.7e-18}, "its_activation_energy_near_300_K_eV": 0.1}}, "agreement_between_methods": {"the_level_lies": {"in the gap's upper half": "HSE06 and HISS", "in the gap's lower half": "DD-r²SCAN and r²SCAN"}, "the_lower_barrier_on_the_curves_is": {"neither, within 0.05 eV or both too high": "HSE06 and r²SCAN", "the electron's": "HISS"}, "the_electron's_capture_is": {"inverted": "HSE06, DD-r²SCAN, HISS and r²SCAN"}, "the_hole's_capture_is": {"inverted": "HSE06, DD-r²SCAN, HISS and r²SCAN"}, "range_of_λ_among_the_hybrids_as_percent_of_its_mean": 10}, "atoms_in_HSE06": {"orbital_that_takes_the_carrier": "By Löwdin's projections at x = 0.5 and one k-point, which can make like atoms differ, it has 44% on Se1 (mostly p), 21% on O1 (mostly p), 6% on O2 (mostly p) and 5% on Zr2 (mostly d), and 1% on the half of the atoms that is furthest from the defect.", "bonds_and_near_distances_that_change_most_Å_from_+2_to_+1": ["O1–Se1 1.872 → 2.422", "Zr1–Se1 3.389 → 2.953", "Zr6–Se1 3.502 → 3.769", "Zr5–Se1 3.457 → 3.277", "Zr4–O1 2.281 → 2.116", "Zr4–Se1 2.627 → 2.788"], "columns": "atom | place at x = 0, in Å from the defect's middle | move to x = 1, in Å | moments at x = 0 and 1, in μB | Bader charges likewise", "nearest_atoms": ["Se1 | 0.08 -0.26 -0.66 | 0.09 0.04 0.40 | 0.00 0.48 | -0.05 -0.61", "O1 | 0.32 1.14 -1.88 | 0.15 0.18 -0.23 | 0.00 0.21 | -1.22 -1.25", "Zr1 | 0.71 -0.46 2.66 | -0.02 0.01 -0.03 | 0.00 0.04 | 2.71 2.68", "Zr2 | 1.28 2.02 -0.07 | 0.03 0.02 -0.06 | 0.00 0.04 | 2.63 2.61", "O2 | -0.71 -2.45 -0.24 | -0.12 -0.14 0.00 | 0.00 0.04 | -1.31 -1.32", "O3 | 2.06 0.79 1.57 | 0.08 0.01 0.02 | 0.00 0.01 | -1.40 -1.40", "Zr3 | -2.17 -0.90 0.39 | 0.01 -0.05 -0.02 | 0.00 0.01 | 2.62 2.61", "O4 | -1.08 -1.39 2.17 | -0.02 -0.05 0.05 | 0.00 0.02 | -1.35 -1.35", "Zr4 | 1.63 -0.49 -2.77 | -0.09 0.09 0.09 | 0.00 0.00 | 2.68 2.70", "O5 | -0.50 1.10 3.21 | -0.01 -0.01 0.00 | 0.00 0.00 | -1.35 -1.34", "O6 | -0.13 -1.60 -3.06 | -0.06 0.09 0.09 | 0.00 0.00 | -1.33 -1.34", "O7 | -0.61 2.81 -0.28 | 0.03 0.03 -0.04 | 0.00 0.01 | -1.35 -1.35", "Zr5 | 3.34 -0.83 0.33 | -0.01 0.02 0.01 | 0.00 0.00 | 2.73 2.73", "Zr6 | -1.37 -3.03 -2.24 | -0.01 0.00 0.01 | 0.00 0.00 | 2.74 2.73"]}, "curves_in_HSE06": {"columns": "x | Q in u½Å | the cell's energy in eV above its own minimum, of Se_O(+2) | of Se_O(+1). Brackets mark a point that the curve leaves out, as one charge's electrons are changing their state there or before it, and a dash one that wasn't obtained.", "points": ["-0.75 | -3.57 | 2.639 | –", "-0.58 | -2.77 | 1.436 | –", "-0.41 | -1.94 | 0.633 | –", "-0.24 | -1.15 | 0.202 | (2.370)", "0.00 | 0.00 | 0.000 | 1.664", "0.25 | 1.19 | 0.164 | 0.934", "0.50 | 2.39 | 0.565 | 0.395", "0.75 | 3.58 | 1.100 | 0.092", "1.00 | 4.78 | 1.697 | 0.000", "1.30 | 6.22 | 2.440 | 0.116", "1.70 | 8.10 | 3.431 | 0.584", "2.08 | 9.95 | (4.554) | 1.464", "2.40 | 11.48 | – | 2.674"]}, "host_crystal": {"primitive_cell_Å": ["5.1534 0.0000 -0.0098", "0.0000 5.2249 0.0000", "-0.8617 0.0000 5.2606"], "supercell_matrix": [[-1, -2, -1], [1, -2, 1], [-2, 1, 1]], "nearest_image_Å": 12.5, "means_over_directions_in_r²SCAN": {"optical_permittivity": 4.86, "static_permittivity": 20.1, "mean_longitudinal_optical_phonon_meV": 87}, "masses_of_one_band_and_valley_in_HSE06": {"electron": {"density_of_states": 3.1, "harmonic_mean": 1.4}, "hole": {"density_of_states": 3.3, "harmonic_mean": 2.6}}}, "notes_on_the_results": {"notes_with_values_in_HSE06_unless_they_name_another_method": ["This Se_O(+2) lies 0.03 eV above the lowest that was found at that charge. The level between the two charges' lowest states is at 2.77 eV from the valence band's edge.", "In Se_O(+2), Se has left its site.", "In Se_O(+1), Se has left its site.", "Se_O(+1) is never the lowest charge (a negative U), by at least 0.38 eV: +2 and 0 are equal at 2.39 eV from the valence band's edge.", "In DD-r²SCAN the range of the electron's barrier includes an extension from a point at which two orbitals seem to mix, which tends to be too high."]}, "run_times": ["HSE06 relaxation and search for lower electronic states in our DFT code, 3 runs (144 atoms): 24 to 29 s each on one H100.", "HSE06 in our DFT code: both charges' relaxations, the points of both curves, and the searches for lower electronic states (144 atoms): 191 s on one H100.", "HSE06 relaxation of the perfect supercell, and band edges in the primitive cell, in our DFT code (144 atoms): 16 s on one H200.", "HSE06 electron–phonon couplings with the band edges in our DFT code (144 atoms): 124 s on one H100.", "DD-r²SCAN in our DFT code: both charges' relaxations, the points of both curves, and the searches for lower electronic states (144 atoms): 241 s on one H100.", "DD-r²SCAN relaxation of the perfect supercell, and band edges in the primitive cell, in our DFT code (144 atoms): 24 s on one H200.", "HISS in our DFT code: both charges' relaxations, the points of both curves, and the searches for lower electronic states (144 atoms): 241 s on one H100.", "HISS relaxation of the perfect supercell, and band edges in the primitive cell, in our DFT code (144 atoms): 33 s on one H200.", "r²SCAN in our DFT code: both charges' relaxations, the points of both curves, and the searches for lower electronic states (144 atoms): 896 s on 32 vCPUs (AMD EPYC 9755).", "r²SCAN relaxation of the perfect supercell, and band edges in the primitive cell, in our DFT code (144 atoms): 12 s on 32 vCPUs (AMD EPYC)."]}